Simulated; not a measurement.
{"formula": "PuTa2O7", "space_group": "C2/m", "property": "Bader charges", "method": {"name": "r²SCAN+U (U = 1 eV on Pu), with Bader's analysis of the density", "program": "our DFT code", "known_error": "In our tests on over 100 crystals, our DFT code's and VASP's mean charges of an element differed by 0.01 e in the median, and by about 0.3 e at most, in perchlorates, where our DFT code's match a calculation with all the electrons."}, "notes": ["Sites are numbered by element in the order of the structure's list, and are given only where an element's atoms differ by 0.05 e or more.", "A Bader charge is not an oxidation state: in a salt it's usually smaller, and in an alloy it also counts how the atoms share the space.", "Our own script averages the atoms' charges, and gives any maximum of the density on a bond between two like atoms of a non-metal or metalloid to those atoms.", "The values leave out spin–orbit coupling.", "The remaining notes are on the crystal's structure and ground state.", "r²SCAN+U can choose the wrong magnetic order, or give one to a crystal that really has none."], "caution": "The crystal's structure or ground state is in some doubt; see the notes after the results.", "values": {"mean_charges_e": {"Pu": 2.57, "Ta": 3.04, "O": -1.24}, "charges_of_unlike_sites_e": {"O1": -1.26, "O2": -1.25, "O3": -1.2, "O4": -1.21, "O5": -1.22, "O6": -1.25, "O7": -1.26}, "mean_basin_volumes_Å3": {"Pu": 15.4, "Ta": 9.0, "O": 12.5}}, "structure": {"cell": {"a": 15.534, "b": 3.842, "c": 8.155, "beta": 96.5}, "sites": [["Pu", "4i", 0.1937, 0, 0.1694], ["Ta", "4i", 0.3919, 0, 0.5287], ["Ta", "4i", 0.4274, 0, 0.1293], ["O", "4i", 0.0923, 0, 0.8924], ["O", "4i", 0.1078, 0, 0.4179], ["O", "4i", 0.2993, 0, 0.6681], ["O", "4i", 0.3022, 0, 0.9929], ["O", "4i", 0.3317, 0, 0.3103], ["O", "4i", 0.444, 0, 0.8869], ["O", "4i", 0.4847, 0, 0.3597]], "relaxed_in": "r²SCAN+U (U = 1 eV on Pu)", "starting_structure": "a guess, made by putting other elements into another crystal's structure, and relaxing or resizing it with learned potentials"}, "ground_state": {"method": "r²SCAN+U", "program": "our DFT code", "energy_above_hull_meV_per_atom": 0, "magnetic_order": "ferromagnetic", "kind_of_order_is_decided_in_this_method": false}, "notes_on_the_results": {"notes": ["The remaining notes are on the crystal's structure and ground state.", "The ground state's moments on plutonium are the spins alone, without the orbital moments that spin–orbit coupling brings. The real moments on plutonium, and their order, may be quite different, or they may vanish.", "The magnetic order is undecided, since the lowest states are too close to rank with confidence.", "The gap depends on the order: in r²SCAN+U and on the same k-points, another state, with opposed spins and no net moment, has a gap that is 0.05 eV wider."]}, "run_times": {"this_property": ["Our DFT code, r²SCAN+U single point with Bader charges (20 atoms, 160 k-points, spin-polarised): 23 s on 16 vCPUs (AMD EPYC)."]}}